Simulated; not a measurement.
{"formula": "ScVCo", "space_group": "Imma", "property": "plasma frequency and Fermi velocity", "method": {"name": "r²SCAN", "program": "The DFT code and BoltzTraP2 26.3.1", "known_error": "In our tests on 28 metals, its plasma frequencies missed the measured ones by 13% in the median and were mostly too high, most of all in the magnets Fe and FeSn, at 1.7 and 2.6 times the measured."}, "notes": ["BoltzTraP2 interpolated the bands from 1000 irreducible k-points. The sums over the Fermi surface are at 300 K, without spin–orbit coupling. The plasma frequency is Drude's, unscreened. All electrons are taken to have one mean free path λ, which isn't calculated. Correlations that make electrons heavier are left out.", "These are the figures of the magnetic order that is given, and can change much with that order.", "The remaining notes are on the crystal's structure and ground state.", "r²SCAN puts the magnetic metals Cr, Fe and Co too low in energy beside many of their compounds, so one that has been made can seem unstable, most of all where that element is among its competing phases."], "caution": "The crystal's structure or ground state is in some doubt; see the notes after the results.", "structure": {"cell": {"a": 5.028, "b": 5.23, "c": 6.726}, "sites": [["Sc", "4e", 0, 0.25, 0.6323], ["V", "4c", 0.25, 0.25, 0.25], ["Co", "4a", 0, 0, 0]], "relaxed_in": "r²SCAN", "starting_structure": "a calculated one from the Alexandria database"}, "values": {"plasma_frequency_eV": 3.61, "rms_fermi_velocity_1e5_m_per_s": 3.1, "resistivity_times_mean_free_path_1e-16_ohm_m2": 12.5, "lowest_plasma_frequency_eV": 3.21, "highest_plasma_frequency_eV": 4.28, "resistivity_times_mean_free_path_along_best_axis_1e-16_ohm_m2": 8.71, "resistivity_times_mean_free_path_along_worst_axis_1e-16_ohm_m2": 16.9, "spin_polarisation_of_current_percent": 12}, "ground_state": {"method": "r²SCAN", "program": "dft", "energy_above_hull_meV_per_atom": 95, "magnetic_order": "ferrimagnetic", "kind_of_order_is_decided_in_this_method": false}, "notes_on_the_results": {"notes": ["The plasma frequency is 4.28 eV along a, 3.23 along b and 3.21 along c, with a root mean square of 3.61.", "The resistivity times λ is 8.71 × 10⁻¹⁶ Ω m² along a, 15.2 along b and 16.9 along c, with a harmonic mean of 12.5.", "The mean plasma frequency is 2.69 eV for the majority spin and 2.40 eV for the minority spin, which add in squares. In these sums the two spins have 0.37 and 0.39 states per eV and atom, with root-mean-square velocities of 3.31 and 2.88 × 10⁵ m/s. With one relaxation time, the current's spin polarisation is 12%, in favour of the majority spin.", "The remaining notes are on the crystal's structure and ground state.", "The magnetic order is undecided, since the lowest states are too close to rank with confidence. DFT often gives a metal weak moments that the real one lacks, so this one's may not be real."]}, "run_times": {"this_property": ["r²SCAN single point with band energies, 6 runs (6 atoms, 10×10×10 k-mesh, spin-polarised): from 15 s to 28 s (both of those: bands at 500 k-points) on 16 vCPUs (Intel Xeon), summing to 2.3 min.", "BoltzTraP2, band interpolation and Boltzmann transport, 3 runs (6 atoms, 17 bands): from 6 s (171 irreducible k-points) to 8 s (1,000 irreducible k-points) on 4 vCPUs (AMD EPYC), summing to 20 s.", "Together these used 38 vCPU-minutes."]}}